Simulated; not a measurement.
{"formula": "PrIr2Ge2", "space_group": "P4/nmm", "property": "relaxed structure and formation energy", "method": {"name": "r²SCAN", "program": "our DFT code", "known_error": "On compounds of trivalent lanthanides with 4f in the core in our tests, it missed measured volumes by 1.5% and five formation enthalpies by 0.1 eV per atom on average. Its competing phases and elements may have used one too. Put on one zero, their energies agreed within 0.13 meV per atom in nine of ten, but about one magnetic run in fifty ended in another state."}, "notes": ["A learned potential took the relaxation's first steps, and DFT finished it. No distortion of lower symmetry was looked for, except any that an order of spins or orbitals brings, so the crystal may be unstable against one.", "The values with spin–orbit coupling rest on a further run, with no atom moved. All the others leave it out. The coupling's change in the states at the Fermi level is from a coarse mesh of k-points, which in our tests left it up to 0.06 per eV per atom off.", "The hull is built from a list of measured and predicted phases of these elements, in the same method. Most of those were relaxed by a learned potential and then loosely by DFT, which in a few left the potential's cell as it was.", "The states at the Fermi level are averaged over about 0.1 eV.", "A label such as Ir1 counts that element's sites, in the structure's order.", "The formation energy is relative to double hcp Pr, fcc Ir and diamond Ge.", "Pr is calculated as trivalent, with its 4f electrons held in the core, so their moment and levels are left out. Its PAW file is pslibrary's, regenerated with an added f projector that was set by agreement with VASP.", "Holding 4f in the core leaves false steps in formation energy from one lanthanide to the next. The energy above the hull mostly cancels these steps. A frozen 4f shell overstates the lanthanides' contraction. In our r²SCAN tests against measured cells, insulators' volumes were typically 2% too large with Pr or Nd and 1 to 2% too small with Dy to Tm, against 0.5% too large with Y, La or Lu.", "Its values with spin–orbit coupling are our DFT code's without it, plus the changes that VASP finds in r²SCAN, since our DFT code can't add it with our PAW files that hold 4f electrons in the core."], "structure": {"origin_choice": 2, "cell": {"a": 4.277, "c": 10.078}, "sites": [["Pr", "2c", 0.25, 0.25, 0.2552], ["Ir", "2a", 0.75, 0.25, 0], ["Ir", "2c", 0.25, 0.25, 0.6258], ["Ge", "2b", 0.75, 0.25, 0.5], ["Ge", "2c", 0.25, 0.25, 0.8693]], "relaxed_in": "r²SCAN", "before_relaxation": {"source": "a calculated one from the Materials Project", "space_group": "P4/nmm", "origin_choice": 2, "cell": {"a": 4.282, "c": 10.067}, "sites": [["Pr", "2c", 0.25, 0.25, 0.2558], ["Ir", "2a", 0.75, 0.25, 0], ["Ir", "2c", 0.25, 0.25, 0.6263], ["Ge", "2b", 0.75, 0.25, 0.5], ["Ge", "2c", 0.25, 0.25, 0.8694]]}}, "values": {"formation_energy_eV_per_atom": -0.843, "energy_above_hull_meV_per_atom": 0, "band_gap_eV": 0.0, "states_at_fermi_level_per_eV_per_atom": 0.51, "unenhanced_sommerfeld_coefficient_mJ_per_K2_per_mol_of_atoms": 1.19, "density_g_per_cm3": 12.08, "volume_Å3_per_atom": 18.44, "magnetic_order_without_4f_moments": "none", "formation_energy_with_spin_orbit_eV_per_atom": -0.842, "band_gap_with_spin_orbit_eV": 0.0, "states_at_fermi_level_with_spin_orbit_per_eV_per_atom": 0.5, "dimensions_of_bonding": 3, "is_polar": false, "nearest_neighbours_Å": {"Ir–Ge": 2.45, "Pr–Ir": 3.25}, "neighbours": {"Pr": "8 Ir (4 at 3.25 and 4 at 3.35 Å) and 8 Ge (4 at 3.26 and 4 at 3.27 Å) [1 more Ge at 3.89 Å]", "Ir1": "4 Ge at 2.51 Å, 4 Ir at 3.02 Å and 4 Pr at 3.35 Å", "Ir2": "5 Ge (1 at 2.45 and 4 at 2.49 Å) and 4 Pr at 3.25 Å", "Ge1": "4 Ir at 2.49 Å, 4 Ge at 3.02 Å and 4 Pr at 3.26 Å", "Ge2": "5 Ir (1 at 2.45 and 4 at 2.51 Å) and 4 Pr at 3.27 Å [1 more Pr at 3.89 Å]"}, "lowest_mixture_of_other_formulas": [{"formula": "Pr2Ir3Ge5", "space_group": "Ibam", "share_of_atoms": 0.529, "formation_energy_eV_per_atom": -0.805, "structure_is_from": "the Materials Project"}, {"formula": "PrIr2Ge", "space_group": "Cmcm", "share_of_atoms": 0.259, "formation_energy_eV_per_atom": -0.833, "structure_is_by_analogy": true}, {"formula": "Pr5Ir19Ge12", "space_group": "P-62m", "share_of_atoms": 0.212, "formation_energy_eV_per_atom": -0.652, "structure_is_by_analogy": true}], "energy_above_that_mixture_meV_per_atom": -63}, "notes_on_the_results": {"notes": ["Another structure of this formula, one built by analogy with a form of PrRh₂Ge₂, in space group I4/mmm, lies 5 meV per atom above the crystal, which counts as a tie, and has nearly the same volume.", "The relaxed crystal is itself among the listed phases, one from the Materials Project, and the Materials Project or the COD lists a sample in its space group.", "No lower state came from starting with parallel or opposed spins."]}, "run_times": {"relaxation_and_ground_state": ["The learned potential PET-OMat, first guess at the structure, which DFT may not use (10 atoms): 7 s on 4 vCPUs (AMD EPYC).", "Our DFT code, r²SCAN single point, 10 runs (10 atoms): from 11 s (192 k-points, light settings) to 40 s (192 k-points, spin-polarised, light settings) on 4 vCPUs (AMD EPYC), summing to 3.0 min.", "Our DFT code, r²SCAN single point, 3 runs (20 atoms, spin-polarised, light settings): from 14 s (98 k-points) to 30 s (128 k-points) on 16 vCPUs (AMD EPYC), summing to 61 s.", "Our DFT code, r²SCAN relaxation (10 atoms, 196 k-points, 5 steps): 19 s on 4 vCPUs (AMD EPYC).", "Our DFT code, r²SCAN single point with band energies (10 atoms, 256 k-points, bands at 126 k-points): 12 s on 16 vCPUs (AMD EPYC)."]}}